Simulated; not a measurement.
{"formula": "La5Co6", "space_group": "Cmmm", "property": "magnetic ground state among collinear orders", "method": {"name": "r²SCAN", "program": "dft", "known_error": "On metals of V to Ni other than oxides and halides in our tests, it told rightly whether a magnet has a net moment or is an antiferromagnet in 82 of 96, made strong magnets' net moments 14% too large on average, and gave moments to 13 of 22 that have no magnetic order. Its competing phases and elements may have used any of our builds. Put on one zero, their energies agreed within 0.13 meV per atom in nine of ten, but about one magnetic run in fifty ended in another state."}, "notes": ["The moments are spins alone, and a site's is that within a sphere whose radius is about 0.4 of its atom's shortest bond.", "A label such as La2 counts that element's sites, in the structure's order.", "r²SCAN puts the magnetic metals Cr, Fe and Co too low in energy beside many of their compounds, so one that has been made can seem unstable, most of all where that element is among its competing phases.", "Plain r²SCAN's moments in the antiferromagnetic metals that we tested were about right where the measured ones are large, but 1 to 2 μB too high where those are about 2 μB or less. Plain r²SCAN also gives moments, small or large, to many metals that have no magnetic order."], "caution": "Some of these results are doubtful; see the notes after them.", "values": {"magnetic_order": "antiferromagnetic", "kind_of_order_is_decided_in_this_method": true, "net_moment_μB_per_formula_unit": 0.0, "site_moments_μB": {"La2": [0.05, -0.05], "La3": [0.04, -0.04], "Co1": [1.56, -1.56], "Co2": [1.57, -1.57], "Co3": [1.62, -1.62]}, "list_of_orders": [{"order": "the ground state's order (spins opposed in none of the Co1–Co1 pairs at 2.26 Å, none of the Co3–Co3 pairs at 2.37 Å, all of the Co1–Co1 pairs at 4.18 Å and half of the Co1–Co2 pairs at 5.63 Å)", "energy_meV_per_magnetic_atom": -55}, {"order": "spins opposed in none of the Co1–Co1 pairs at 2.26 Å, none of the Co3–Co3 pairs at 2.37 Å, none of the Co1–Co1 pairs at 4.18 Å and all of the Co1–Co2 pairs at 5.63 Å", "energy_meV_per_magnetic_atom": -24}, {"order": "spins opposed in none of the Co1–Co1 pairs at 2.26 Å, all of the Co3–Co3 pairs at 2.37 Å, none of the Co1–Co1 pairs at 4.18 Å and all of the Co1–Co2 pairs at 5.63 Å", "energy_meV_per_magnetic_atom": -13.3}, {"order": "parallel spins", "energy_meV_per_magnetic_atom": 0}, {"order": "spins opposed in all of the Co1–Co1 pairs at 2.26 Å, none of the Co3–Co3 pairs at 2.37 Å, none of the Co1–Co1 pairs at 4.18 Å and all of the Co1–Co2 pairs at 5.63 Å (0.5 to 1.5 μB on Co)", "energy_meV_per_magnetic_atom": 51}]}, "structure": {"cell": {"a": 3.956, "b": 31.01, "c": 4.186}, "sites": [["La", "2a", 0, 0, 0], ["La", "4i", 0, 0.3914, 0], ["La", "4j", 0, 0.1973, 0.5], ["Co", "4i", 0, 0.2674, 0], ["Co", "4j", 0, 0.0742, 0.5], ["Co", "4j", 0, 0.4619, 0.5]], "relaxed_in": "r²SCAN", "starting_structure": "a calculated one from the Alexandria database"}, "ground_state": {"method": "r²SCAN", "program": "dft", "energy_above_hull_meV_per_atom": 100}, "notes_on_the_results": {"notes": ["By their coarse meshes of k-points, the list's energies can be several meV off.", "Spins are parallel out to 4.01 Å, and opposed in all of the Co1–Co1 pairs at 4.19 Å and in all of the Co2–Co2 pairs at 4.19 Å. The spins form (001) layers 2.1 Å apart, two up and two down.", "This is the lowest state found from 44 collinear starts. The list's distances and energies, per Co, are from rougher runs with fewer k-points, on the structure relaxed from parallel spins. With the two compared states relaxed and with the full k-points, this state lies 56 meV per Co below parallel spins. The list leaves out further states, from −11.6 up.", "In its magnetic order, a distortion shifts atoms by up to 0.02 Å, which is averaged out in the structure that is given."]}}